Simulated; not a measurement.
{"formula": "Ti4C3S", "space_group": "P6_3/mmc", "property": "Bader charges", "method": {"name": "r²SCAN, with Bader's analysis of the density", "program": "our DFT code", "known_error": "In our tests on over 100 crystals, our DFT code's and VASP's mean charges of an element differed by 0.01 e in the median, and by about 0.3 e at most, in perchlorates, where our DFT code's match a calculation with all the electrons."}, "notes": ["Sites are numbered by element in the order of the structure's list, and are given only where an element's atoms differ by 0.05 e or more.", "A Bader charge is not an oxidation state: in a salt it's usually smaller, and in an alloy it also counts how the atoms share the space.", "Our own script averages the atoms' charges, and gives any maximum of the density on a bond between two like atoms of a non-metal or metalloid to those atoms.", "Electrons between the atoms, as in an electride, count as an atom's unless the density has a maximum there."], "values": {"mean_charges_e": {"Ti": 1.73, "C": -1.89, "S": -1.25}, "charges_of_unlike_sites_e": {"Ti1": 1.7, "Ti2": 1.76}, "mean_basin_volumes_Å3": {"Ti": 8.2, "C": 13.0, "S": 18.5}}, "structure": {"cell": {"a": 3.14, "c": 21.154}, "sites": [["Ti", "4e", 0, 0, 0.168], ["Ti", "4f", "1/3", "2/3", 0.0561], ["C", "2a", 0, 0, 0], ["C", "4f", "1/3", "2/3", 0.6182], ["S", "2c", "1/3", "2/3", 0.25]], "relaxed_in": "r²SCAN", "starting_structure": "a calculated one from the Open Quantum Materials Database"}, "ground_state": {"method": "r²SCAN", "program": "our DFT code", "energy_above_hull_meV_per_atom": 11, "magnetic_order": "none"}, "run_times": {"this_property": ["Our DFT code, r²SCAN single point with Bader charges (16 atoms, 768 k-points): 25 s on 4 vCPUs (AMD EPYC)."]}}